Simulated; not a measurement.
{"formula": "Ca6Ni2Cu", "space_group": "Immm", "property": "orbital make-up of the electronic states", "method": {"name": "r²SCAN, with Löwdin's projections of the states", "program": "our DFT code", "known_error": "In our tests on 61 crystals, our DFT code and VASP agreed within 0.05 eV on a centre and 1 point on a share nine times in ten, but another choice of orbitals often changes a share by 10 to 60% of itself, and typically moves a centre by 0.1 eV, or by 0.3 for an early metal's d and 0.7 for a metal's p."}, "notes": ["Our DFT code projects the states on free atoms' orbitals, made orthogonal by Löwdin's method, and our own script averages over energy, so counts and shares are approximate.", "A shell's centre is the mean energy of the middle 80% of its filled states, over all its element's atoms, and its marks are the means around their 10% and 90% points. Its count includes its share of the bonds, so a formally empty shell has one too.", "Energies are from the Fermi level, and states are counted down to −12 eV. A shell may have gaps between its marks, so its centre is a mean and needn't be a level. Weight in a distant band can pull a mark far out, and the centre too.", "Densities of states are of both spins, and are converged to about 5%, except beside narrow peaks and in dips. Those at the Fermi level are averaged over about 0.1 eV, so beside a steep edge they take in its tail.", "The rest of the states lies in shells that aren't named, such as most elements' outer s, or in no orbital, as between the atoms. Most metals' empty p shells aren't projected on, so their neighbours' counts and shares take in part of that weight.", "The empty d shell of Ca is projected on for the shares, and not for the counts.", "The d shell of Ca is wide enough to take in part of the neighbours' states, so its weight at the Fermi level can be too high."], "values": {"filled_shells": {"Ni 3d": {"electrons_per_atom": 9.2, "centre_eV": -1.48, "lower_mark_eV": -2.1, "upper_mark_eV": -0.8}, "Cu 3d": {"electrons_per_atom": 9.9, "centre_eV": -2.54, "lower_mark_eV": -2.8, "upper_mark_eV": -2.3}}, "states_at_the_fermi_level_per_eV_per_atom": 0.65, "mean_states_per_eV_per_atom_in_ranges_from_the_fermi_level": {"−1.5 to 0 eV": 1.16, "−0.3 to 0 eV": 0.68, "0 to 0.3 eV": 0.67, "0 to 1.5 eV": 0.82}, "shares_at_the_fermi_level_percent": {"Ca 3d": 52, "Ni 3d": 12, "Cu 3d": 1, "the rest": 36}, "states_at_the_fermi_level_per_eV_per_atom_of_its_element": {"Ca 3d": 0.5, "Ni 3d": 0.35, "Cu 3d": 0.056}}, "structure": {"cell": {"a": 9.675, "b": 9.87, "c": 10.413}, "sites": [["Ca", "8l", 0, 0.3033, 0.22], ["Ca", "8m", 0.1935, 0, 0.176], ["Ca", "8n", 0.2919, 0.319, 0], ["Ni", "4g", 0, 0.1184, 0], ["Ni", "4i", 0, 0, 0.3904], ["Cu", "2b", 0, 0.5, 0.5], ["Cu", "2d", 0.5, 0, 0.5]], "relaxed_in": "r²SCAN", "starting_structure": "a calculated one from the Alexandria database"}, "ground_state": {"method": "r²SCAN", "program": "our DFT code", "energy_above_hull_meV_per_atom": 86, "magnetic_order": "none"}, "notes_on_the_results": {"notes": ["Within 1.5 eV of the Fermi level the density of states, per eV and atom and averaged over about 0.1 eV, is highest (2.25) at −1.30 eV. It stays above half of that from −2.83 to −0.78 eV, which reaches beyond those 1.5 eV. Within 1.5 eV of the Fermi level it is lowest (0.51) at +1.30 eV."]}, "run_times": {"this_property": ["Our DFT code, r²SCAN single point with density of states, 2 runs (18 atoms, 5×5×5 k-mesh, 10×10×10 k-mesh for the density of states): 63 s to 2.3 min each on 16 vCPUs.", "Of these, the runs added for the analysis of the shells (methods run: r²SCAN) used 17 vCPU-minutes.", "Of these, the runs added for the analysis of the Fermi level (methods run: r²SCAN) used 37 vCPU-minutes.", "A calculation may also rest on runs that weren't added for it."]}}